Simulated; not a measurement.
{"formula": "ZnPdPt2O6", "space_group": "Cmmm", "property": "Seebeck coefficient against doping and temperature", "of": {"carriers": "electrons"}, "method": {"name": "Boltzmann equation at a constant relaxation time, on HSE06's bands with spin–orbit coupling", "program": "The DFT code and BoltzTraP2 26.3.1", "known_error": "In our only tests with gaps over 1 eV in r²SCAN, on three oxides and TiCoSb, whose gaps reach 2.2 eV, it fell short of all 14 measured coefficients, typically by a third. Our tests had bands that were fitted to HSE06's levels at fewer k-points."}, "notes": ["Each mass is that of one parabolic band with as many electrons and the same conductivity or Seebeck coefficient.", "The values without an axis are for grains of all orientations side by side.", "While one sign of carrier conducts, the coefficient depends on how the relaxation time changes with energy, and not on its length. The second set of values has scattering in proportion to the density of states, which in doped crystals missed measurements by more, nearly always falling short, and sometimes had the wrong sign.", "Doping only moves the Fermi level in the static crystal's bands, which is crude at 10²¹ per cm³. Phonon drag and polarons are left out, and whether the crystal can be so doped or so heated isn't calculated.", "The remaining notes are on the crystal's structure and ground state.", "The gap of an oxide of Zn, Cd, In or tetravalent Sn in r²SCAN is often half the real one."], "caution": "Some of these results are doubtful; see the notes after them.", "structure": {"cell": {"a": 7.097, "b": 9.95, "c": 3.156}, "sites": [["Zn", "2a", 0, 0, 0], ["Pd", "2b", 0.5, 0, 0], ["Pt", "4f", 0.25, 0.25, 0.5], ["O", "4j", 0, 0.1494, 0.5], ["O", "8p", 0.2108, 0.3719, 0]], "relaxed_in": "r²SCAN", "starting_structure": "a calculated one, made by putting other elements into a structure from the Materials Project or the Crystallography Open Database and relaxing it with the learned potential PET-OMat"}, "values": {"net_doping_per_cm3": [1e+18, 1e+19, 1e+20, 1e+21], "seebeck_coefficient_microvolt_per_K": {"300 K": [-648, -450, -258, -113], "600 K": [-755, -557, -360, -178], "900 K": [-805, -607, -409, -217]}, "seebeck_coefficient_with_scattering_by_density_of_states_microvolt_per_K": {"300 K": [-589, -391, -199, -51], "600 K": [-688, -490, -295, -132], "900 K": [-753, -555, -359, -179]}, "seebeck_coefficient_by_axis_microvolt_per_K": {"a": {"300 K": [-638, -440, -248, -98], "600 K": [-736, -538, -342, -160], "900 K": [-783, -585, -387, -195]}, "b": {"300 K": [-693, -495, -299, -132], "600 K": [-775, -577, -379, -181], "900 K": [-805, -607, -408, -208]}, "c": {"300 K": [-629, -431, -239, -104], "600 K": [-752, -554, -359, -190], "900 K": [-822, -623, -426, -240]}}, "conductivity_over_relaxation_time_1e18_per_ohm_m_s": {"300 K": [0.012, 0.12, 1.2, 12], "600 K": [0.012, 0.12, 1.2, 12], "900 K": [0.011, 0.11, 1.1, 11]}, "conductivity_over_relaxation_time_by_axis_1e18_per_ohm_m_s": {"a": {"300 K": [0.012, 0.12, 1.2, 11], "600 K": [0.011, 0.11, 1.0, 9.6], "900 K": [0.0092, 0.092, 0.92, 8.6]}, "b": {"300 K": [0.009, 0.091, 0.97, 13], "600 K": [0.012, 0.12, 1.2, 13], "900 K": [0.012, 0.12, 1.2, 12]}, "c": {"300 K": [0.015, 0.14, 1.4, 12], "600 K": [0.013, 0.13, 1.3, 12], "900 K": [0.013, 0.13, 1.3, 13]}}, "fermi_level_above_the_conduction_band_bottom_eV": {"300 K": [-0.13, -0.07, 0.0, 0.1], "600 K": [-0.31, -0.19, -0.07, 0.07], "900 K": [-0.53, -0.35, -0.17, 0.04]}, "conductivity_mass_in_electron_masses": {"300 K": [2.4, 2.4, 2.4, 2.4], "600 K": [2.4, 2.4, 2.4, 2.4], "900 K": [2.5, 2.5, 2.5, 2.5]}, "seebeck_mass_in_electron_masses": {"300 K": [3.3, 3.3, 3.4, 4.2], "600 K": [3.8, 3.8, 3.8, 4.0], "900 K": [3.7, 3.7, 3.7, 3.7]}, "highest_power_factor_over_relaxation_time_1e10_W_per_m_K2_s": {"300 K": 15, "600 K": 37, "900 K": 52}, "doping_at_that_power_factor_per_cm3": {"300 K": 1e+21, "600 K": 1e+21, "900 K": 1e+21}, "seebeck_coefficient_at_that_power_factor_microvolt_per_K": {"300 K": -113, "600 K": -178, "900 K": -217}, "gap_of_these_bands_eV": 2.18}, "ground_state": {"method": "r²SCAN", "program": "dft", "energy_above_hull_meV_per_atom": 0, "magnetic_order": "none"}, "notes_on_the_results": {"notes": ["HSE06's levels were calculated at every k-point. A rough fit to them, from r²SCAN's bands, served only to choose the first of those k-points.", "The bands have a gap of 2.18 eV, against a gap of 1.01 eV in r²SCAN with spin–orbit coupling.", "Within 0.3 eV of their bottom, the conduction bands have minima at the zone-boundary point k = (0, 1, 0.5) (one valley) and at the zone-boundary point k = (0, 0, 0.5) (one valley, 0.04 eV higher). Here k is in the reciprocal axes of the conventional cell. Valleys with a barrier of under 15 meV between them count as one. Where two bands cross, the interpolation can make the crossing look like a valley.", "The sums count the calculated bands' states within 1.2 eV of the band edges, with BoltzTraP2's limit on the Fermi function's argument (fd._FD_XMAX) set to 60. For the second set, our script finds the mean squared velocity at each energy in bins of 0.005 meV, on up to eight randomly shifted k-meshes.", "BoltzTraP2 interpolated the bands from 478 k-points that symmetry leaves distinct, and misses further points near the edges by about 1 meV. As a check, the sums were repeated with those further points in the interpolation, with other random shifts. That changes the given tables of Seebeck coefficients and conductivities by 1% or less, with a coefficient's size taken as at least 86 μV/K and at most 500.", "The highest power factor is sought among the dopings of 10¹⁷ to 10²¹ per cm³ that give the coefficient the carriers' own sign, and leave the Fermi level within 0.5 eV of the gap. At 300, 600 and 900 K it is still rising at one of those limits."]}, "run_times": {"this_property": ["r²SCAN+SOC single point with band energies, 8 runs (10 atoms, 105 k-points): from 8 s (bands at 16 k-points) to 18 s (bands at 125 k-points) on 16 vCPUs (AMD EPYC), summing to 1.8 min.", "Gaussian-process model of a hybrid's correction to the bands, 4 runs: 1 to 2 s each on 4 vCPUs (AMD EPYC), summing to 7 s.", "HSE06+SOC single point with band energies, 3 runs (10 atoms, 54 k-points, light settings): from 49 s to 69 s (both of those: bands at 12 k-points) on 16 vCPUs (AMD EPYC), summing to 2.9 min.", "HSE06+SOC single point with band energies, 6 runs (10 atoms, 54 k-points, light settings): from 75 s (bands at 3 k-points) to 21 min (bands at 130 k-points) on 16 vCPUs (Intel Xeon), summing to 39 min.", "BoltzTraP2, band interpolation and Boltzmann transport, 2 runs (10 atoms, 5 bands): 18 s (478 irreducible k-points) and 22 s (510 irreducible k-points) on 4 vCPUs (Intel Xeon).", "BoltzTraP2, band interpolation and search for valleys (10 atoms, 5 bands, 478 irreducible k-points): 7 s on 4 vCPUs (Intel Xeon).", "Together these used 12 vCPU-hours."]}}